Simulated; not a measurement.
{"fragment": "SiH3I", "formula": "SiH3I", "face": "PtSi(011)", "about": "Part of a network of reactions for the thermal atomic layer deposition of PtSi on itself. The slab was cut from the crystal at rev-vdW-DF2's lattice (a = 5.657, b = 3.626, c = 5.967 Å), and is 8.2 Å thick, with its lowest 50% of atoms held and Si outermost. In rev-vdW-DF2 it had the lowest surface energy of 37 endings of 9 low-index faces that aren't polar, each in its smallest cell, at chemical potentials midway between those of the film's equilibria with its two neighbouring solids. In rev-vdW-DF2's tests of this slab with Cl, CO and an adatom, a finer k-mesh than the energies' moved an energy of adsorption by up to 0.02 eV (1.4%), and more held layers by 0.11 eV (9.7%), where the percentages are of those energies' mean size.", "method": "Plane-wave PAW DFT. rev-vdW-DF2 made the structures and vibrations, from starts that learned potentials proposed, and r²SCAN+rVV10, optB88-vdW and RPBE are single points on those structures. optB88-vdW is close kin to rev-vdW-DF2, so their agreement shows little, and RPBE has no dispersion, so it binds large fragments too weakly. A star marks what is adsorbed. Each fragment is alone in its cell on a clean face, where a film that grows is crowded and rough. Energies are electronic, with no zero-point energy unless they say so. The slab is Pt48Si48, with its lowest 48 atoms held, in a cell of 1.58 nm² by 25 Å, with a dipole correction. Its k-mesh is 2×2 shifted for structures and 2×2 shifted for energies, which are extrapolated from a Gaussian smearing of 0.2 eV. Each energy had a search for lower electronic states. rev-vdW-DF2's also tested for a magnet, and the other methods have spin only where it found one. Free molecules and solids were relaxed in rev-vdW-DF2 too, in cells and meshes of their own, and each method has one cutoff for them and the slab. Atoms count as bonded within 1.22 times the sum of their covalent radii plus 0.1 Å, and hollows of different stacking aren't told apart. Wavenumbers are with the slab held still, so by the reduced mass the stretch of a bond to one of its atoms is too low, by up to about half where that atom is much the lighter.", "search": "The learned potential PET-MAD relaxed 40 starts, which were made by bringing the free molecule down onto the face, so a form that lies behind a barrier isn't among them. It then tried 16 changes to the lowest. Another learned potential relaxed 96 more starts. DFT relaxed 5 of the proposed structures.", "known_errors": ["Against 9 binding energies of H, O and small molecules on Ru, Rh and Ir, derived from measurements, the mean absolute error was 0.33 eV (29% of the mean size) in rev-vdW-DF2, 0.49 (43%) in r²SCAN+rVV10, 0.33 (29%) in optB88-vdW and 0.29 (25%) in RPBE. In rev-vdW-DF2, all of them were too strong. RPBE's error is mostly that of NH₃ and two alkanes, which it binds too weakly or not at all. In rev-vdW-DF2, 7 differences between them of over 0.2 eV (0.61 on average) were 25% off, and 100% had the right sign. So rev-vdW-DF2 missed our pass mark (0.2 eV and 25%, with differences under 50% off and 85% right in sign). Trends between faces are barely tested. No measured case had a halogen, a precursor or a large ligand, or was on Mo or a compound.", "A random 75 early fragments were searched again, about three times as hard and from another seed. In rev-vdW-DF2 that found a state over 0.1 eV lower (3% of a mean formation energy) in 6 of them, by at most 0.8 eV. The larger ones among them had had about 50 to 65 starts on PET-MAD, where later ones have 112."], "adsorption_energy_eV": {"reaction": "SiH3I(g) → SiH3I*", "rev-vdW-DF2": -0.47, "r²SCAN+rVV10": -0.54, "optB88-vdW": -0.53, "RPBE": 0.19, "range": "0.73 eV, 169% of their mean size (0.07 eV without RPBE)", "signs": "differ, but only by RPBE's"}, "formation_energy_eV": {"reaction": "SiH4(g) + HI(g) → SiH3I* + H2(g)", "rev-vdW-DF2": -1.13, "r²SCAN+rVV10": -1.24, "optB88-vdW": -1.2, "RPBE": -0.43, "range": "0.81 eV, 81% of their mean size (0.11 eV without RPBE)", "signs": "agree"}, "desorption": {"about": "Whole, by detailed balance with an ideal gas, assuming that every collision sticks with no barrier, on 15 sites a nm². It may react sooner. The adsorbate's atoms vibrate harmonically on a rigid slab, with imaginary modes and those under 50 cm⁻¹ raised to that, which understates the entropy of what is loosely bound.", "°C": [200, 300, 400], "rev-vdW-DF2_zero_point_change_on_adsorbing_eV": 0.01, "free_energy_of_adsorption_at_10_Pa_eV": {"rev-vdW-DF2": [0.67, 0.9, 1.12], "r²SCAN+rVV10": [0.6, 0.83, 1.05], "optB88-vdW": [0.62, 0.85, 1.07]}, "log10_rate_constant_per_s": {"rev-vdW-DF2": [11.0, 11.7, 12.1], "r²SCAN+rVV10": [10.2, 11.1, 11.6], "optB88-vdW": [10.4, 11.2, 11.7], "range": [0.8, 0.6, 0.5]}, "unbound_at_this_structure_or_too_weakly_bound_for_a_rate_in": ["RPBE"]}, "in_rev-vdW-DF2": {"bonded": "I to 1 Si", "bonds_to_the_slab_Å": {"I5–Si(s)": [2.98]}, "own_bonds_Å": {"Si1–H2": 1.49, "Si1–H3": 1.49, "Si1–H4": 1.48, "Si1–I5": 2.52}, "bader_charge_e": 0.13, "bader_charges_e": {"Si1": 2.46, "H2": -0.63, "H3": -0.63, "H4": -0.63, "I5": -0.43}, "work_function_eV": {"clean": 5.07, "with_it": 4.58}, "largest_move_of_a_slab_atom_Å": 0.14, "wavenumbers_cm-1": "21 25 43 48 83 131 303 538 552 805 878 894 2162 2198 2212", "poses_and_their_eV_above_it_on_the_structures_mesh": [["I to 1 Si", 0.0], ["I to 1 Si", 0.03]], "structure_Å": "Si1 0.00 0.00 2.71; H2 0.42 -0.18 4.12; H3 1.00 0.74 1.89; H4 -0.47 -1.26 2.07; I5 -2.02 1.50 2.84; Si(s) -2.06 1.49 -0.14"}, "run_times": ["a search for a fragment's poses with the learned potential PET-MAD (101 atoms): 187 s on 16 vCPUs (AMD EPYC).", "relaxations with a learned potential, and not DFT (101 atoms): 9 s on one shared H100.", "rev-vdW-DF2 relaxation of a slab, 6 runs (96 to 101 atoms): 43 to 311 s each on 16 vCPUs (AMD EPYC, Intel Xeon).", "rev-vdW-DF2 single point on a slab, with a search for lower electronic states, 3 runs (96 to 101 atoms): 25 to 390 s each on 16 vCPUs (AMD EPYC, Intel Xeon).", "r²SCAN+rVV10 single point on a slab, with a search for lower electronic states, 2 runs (96 to 101 atoms): 137 to 222 s each on 16 vCPUs (AMD EPYC, Intel Xeon).", "optB88-vdW single point on a slab, with a search for lower electronic states, 2 runs (96 to 101 atoms): 42 to 124 s each on 16 vCPUs (AMD EPYC, Intel Xeon).", "RPBE single point on a slab, with a search for lower electronic states, 2 runs (96 to 101 atoms): 25 to 33 s each on 16 vCPUs (AMD EPYC).", "rev-vdW-DF2 force constants of an adsorbate by finite differences in the DFT code (101 atoms): 549 s on 16 vCPUs (AMD EPYC)."]}